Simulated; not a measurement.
{"formula": "Rb3TaCl7", "space_group": "P4/mbm", "property": "orbital make-up of the electronic states", "method": {"name": "r²SCAN+rVV10, with Löwdin's projections of the states", "program": "our DFT code", "known_error": "In our tests on 61 crystals, our DFT code and VASP agreed within 0.05 eV on a centre and 1 point on a share nine times in ten, but another choice of orbitals often changes a share by 10 to 60% of itself, and typically moves a centre by 0.1 eV, or by 0.3 for an early metal's d and 0.7 for a metal's p."}, "notes": ["Our DFT code projects the states on free atoms' orbitals, made orthogonal by Löwdin's method, and our own script averages over energy, so counts and shares are approximate.", "A shell's centre is the mean energy of the middle 80% of its filled states, over all its element's atoms, and its marks are the means around their 10% and 90% points. Its count includes its share of the bonds, so a formally empty shell has one too.", "Energies are from the valence-band top, and states are counted down to −17 eV. A shell may have gaps between its marks, so its centre is a mean and needn't be a level. Weight in a distant band can pull a mark far out, and the centre too.", "The shares of the highest filled and the lowest empty state are means over any states that are degenerate with them. Those within 0.3 eV can differ, since a flatter band nearby can outweigh that state.", "The rest of the states lies in shells that aren't named, such as most elements' outer s, or in no orbital, as between the atoms. Most metals' empty p shells aren't projected on, so their neighbours' counts and shares take in part of that weight.", "These states are calculated without spin–orbit coupling, which would split Rb 4p and Ta 5d.", "The remaining notes are on the crystal's structure and ground state.", "Without a U, the gap in r²SCAN+rVV10 of a compound with moments on an open d shell can be several times too narrow.", "The magnetic orders were compared without spin–orbit coupling, which is strong on Ta, and can change which is lowest.", "r²SCAN+rVV10 can choose the wrong magnetic order, or give one to a crystal that really has none."], "caution": "The crystal's structure or ground state is in some doubt; see the notes after the results.", "values": {"filled_shells": {"Rb 4p": {"electrons_per_atom": 6.0, "centre_eV": -11.46, "lower_mark_eV": -11.7, "upper_mark_eV": -11.3}, "Ta 5d": {"electrons_per_atom": 3.4, "centre_eV": null, "lower_mark_eV": null, "upper_mark_eV": -0.1}, "Cl 3p": {"electrons_per_atom": 5.5, "centre_eV": -4.28, "lower_mark_eV": -6.0, "upper_mark_eV": -2.7}}, "shares_within_0.3_eV_of_the_valence_band_top_percent": {"Ta 5d": 70, "Cl 3p": 25, "the rest": 5}, "shares_within_0.3_eV_of_the_conduction_band_bottom_percent": {"Ta 5d": 74, "Cl 3p": 20, "the rest": 6}, "shares_of_the_highest_filled_state_percent": {"Ta 5d": 69, "Cl 3p": 28, "the rest": 3}, "shares_of_the_lowest_empty_state_percent": {"Ta 5d": 75, "Cl 3p": 18, "the rest": 7}, "other_spins_edge_below_the_valence_band_top_eV": 2.55, "other_spins_edge_above_the_conduction_band_bottom_eV": 0.4, "top_and_bottom_have_opposite_spins": false}, "structure": {"cell": {"a": 9.824, "c": 6.845}, "sites": [["Rb", "2a", 0, 0, 0], ["Rb", "4h", 0.1763, 0.6763, 0.5], ["Ta", "2d", 0, 0.5, 0], ["Cl", "2b", 0, 0, 0.5], ["Cl", "4g", 0.1738, 0.6738, 0], ["Cl", "8k", 0.3787, 0.8787, 0.2485]], "relaxed_in": "r²SCAN+rVV10", "starting_structure": "a calculated one from the Alexandria database"}, "ground_state": {"method": "r²SCAN+rVV10", "program": "our DFT code", "energy_above_hull_meV_per_atom": 46, "magnetic_order": "ferromagnetic", "kind_of_order_is_decided_in_this_method": false}, "notes_on_the_results": {"notes": ["Part of Ta 5d lies far down, among the s bands, which pull its lower mark down to −12.8 eV, and can pull its centre too, which comes out at −5.14 eV, so neither is given as a value.", "The highest energy at which Rb 4p holds most of the states is −11.29 eV, and the next band begins 4.35 eV above that.", "The remaining notes are on the crystal's structure and ground state.", "The magnetic order is undecided, since the lowest states are too close to rank with confidence.", "The gap depends on the order: in r²SCAN+rVV10 and on the same k-points, another state, with opposed spins and no net moment, has a gap that is 0.16 eV wider."]}, "run_times": {"this_property": ["Our DFT code, r²SCAN+rVV10 single point with density of states (22 atoms, 45 k-points, 288-point k-mesh for the density of states, spin-polarised): 1.9 min on 16 vCPUs (Intel Xeon)."]}}